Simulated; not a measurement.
{"formula": "Nb3Co6Si2", "space_group": "Im-3m", "property": "relaxed structure and formation energy", "method": {"name": "r²SCAN", "program": "dft", "known_error": "On magnetic metals in our tests, it missed measured formation enthalpies by 0.08 eV per atom and volumes by 2% on average. Its competing phases and elements may have used any of our builds. Put on one zero, their energies agreed within 0.13 meV per atom in nine of ten, but about one magnetic run in fifty ended in another state."}, "notes": ["A learned potential took the relaxation's first steps, and DFT finished it. No distortion of lower symmetry was looked for, except any that an order of spins or orbitals brings, so the crystal may be unstable against one.", "The hull is built from a list of measured and predicted phases of these elements, in the same method. Most of those were relaxed by a learned potential and then loosely by DFT, which in a few left the potential's cell as it was.", "In our tests the cohesive energies of 22 transition metals missed by 0.4 eV per atom on average, and a compound carries its elements' errors in proportion.", "The states at the Fermi level are averaged over about 0.1 eV.", "The formation energy is relative to bcc Nb, ferromagnetic fcc Co (lower in r²SCAN than its usual form) and diamond Si.", "Our list of phases has no other structure of this formula, so none was compared.", "r²SCAN puts the magnetic metals Cr, Fe and Co too low in energy beside many of their compounds, so one that has been made can seem unstable, most of all where that element is among its competing phases. In our tests, the formation energies of CoSb, Co₂P, Zr₂Co, HfCo₂, FeGe, FeSi and Cr₃Si lay about 0.1 to 0.2 eV per atom above measured ones, but those of Pt's alloys with Cr or Fe (CrPt₃, FePt, FePt₃ and Fe₃Pt) lay about as far below.", "r²SCAN can give a metal moments that are too large, or that the real one lacks, and can choose the wrong order."], "caution": "Some of these results are doubtful; see the notes after them.", "values": {"formation_energy_eV_per_atom": -0.356, "energy_above_hull_meV_per_atom": 43, "cohesive_energy_eV_per_atom": 5.54, "band_gap_eV": 0.0, "states_at_fermi_level_per_eV_per_atom": 0.76, "unenhanced_sommerfeld_coefficient_mJ_per_K2_per_mol_of_atoms": 1.8, "density_g_per_cm3": 8.39, "volume_Å3_per_atom": 12.39, "magnetic_order": "ferromagnetic", "kind_of_order_is_decided_in_this_method": false, "net_moment_μB_per_formula_unit": 2.75, "dimensions_of_bonding": 3, "is_polar": false, "nearest_neighbours_Å": {"Co–Si": 2.32, "Nb–Co": 2.58}, "neighbours": {"Nb": "8 Co (4 at 2.58 and 4 at 2.89 Å), 4 Si at 2.89 Å and 4 Nb at 3.15 Å", "Co": "2 Si at 2.32 Å, 6 Co (4 at 2.37 and 2 at 2.52 Å) and 4 Nb (2 at 2.58 and 2 at 2.89 Å)", "Si": "6 Co at 2.32 Å and 6 Nb at 2.89 Å [icosahedron]"}, "lowest_mixture_of_other_formulas": [{"formula": "NbCoSi", "space_group": "Pnma", "share_of_atoms": 0.545, "formation_energy_eV_per_atom": -0.69, "structure_is_from": "the Materials Project"}, {"formula": "Co", "share_of_atoms": 0.273}, {"formula": "NbCo", "space_group": "Pm-3m", "share_of_atoms": 0.182, "formation_energy_eV_per_atom": -0.127, "structure_is_from": "the Materials Project"}], "energy_above_that_mixture_meV_per_atom": 43}, "structure": {"cell": {"a": 8.169}, "sites": [["Nb", "12e", 0.2722, 0, 0], ["Co", "24h", 0, 0.3459, 0.3459], ["Si", "8c", 0.25, 0.25, 0.25]], "relaxed_in": "r²SCAN", "before_relaxation": {"source": "a calculated one from the Alexandria database", "space_group": "Im-3m", "cell": {"a": 8.223}, "sites": [["Nb", "12e", 0.2694, 0, 0], ["Co", "24h", 0, 0.3463, 0.3463], ["Si", "8c", 0.25, 0.25, 0.25]]}}, "notes_on_the_results": {"notes": ["The relaxed crystal is itself among the listed phases, one from Alexandria.", "The magnetic order is undecided, since the lowest states are too close to rank with confidence."]}, "run_times": {"relaxation_and_ground_state": ["The learned potential PET-OMat, first guess at the structure, which DFT may not use (22 atoms): 12 s on 4 vCPUs (Intel Xeon).", "r²SCAN single point, 4 runs (22 atoms): from 22 s (5×5×5 k-mesh, spin-polarised, light settings) to 64 s (32 k-points, spin-polarised) on 4 vCPUs (Intel Xeon), summing to 2.6 min.", "r²SCAN single point, 12 runs (spin-polarised): from 17 s (22 atoms, 7×7×7 k-mesh) to 7.5 min (88 atoms, 128 k-points) on 16 vCPUs, summing to 23 min.", "r²SCAN relaxation, 4 runs (spin-polarised): from 34 s (22 atoms, 6×6×6 k-mesh, 5 steps) to 34 min (88 atoms, 48 k-points, 8 steps) on 16 vCPUs (Intel Xeon), summing to 49 min.", "r²SCAN single point, 2 runs (spin-polarised, light settings): 59 s (22 atoms, 5×5×5 k-mesh) and 2.3 min (44 atoms, 54 k-points) on 16 vCPUs (Intel Xeon).", "r²SCAN single point with band energies (22 atoms, 8×8×8 k-mesh, bands at 50 k-points, spin-polarised): 20 s on 16 vCPUs (AMD EPYC).", "Together these used 20 vCPU-hours."]}}